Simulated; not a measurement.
{"formula": "CaCoRuP2", "space_group": "I-4m2", "property": "electric field gradients and quadrupole couplings", "method": {"name": "r²SCAN", "program": "dft", "known_error": "In our tests on 74 crystals, 83 quadrupole couplings of various elements lay typically 10% from the measured ones, and within 25% four times in five, though small ones can be far off."}, "notes": ["The gradients are for atoms at rest. Vzz is the tensor's principal value of largest size. A coupling is the size of eQVzz/h, for the isotope's tabulated quadrupole moment Q (Stone, IAEA, INDC(NDS)-0833, 2021).", "The remaining notes are on the crystal's structure and ground state.", "r²SCAN puts the magnetic metals Cr, Fe and Co too low in energy beside many of their compounds, so one that has been made can seem unstable, most of all where that element is among its competing phases."], "caution": "Some of these results are doubtful; see the notes after them.", "values": {"sites": {"Ca": {"Vzz_1e21_V_per_m2": -0.92, "asymmetry": 0.0, "isotope": "43Ca", "quadrupole_coupling_size_MHz": 0.91, "highest_NQR_line_MHz": 0.195}, "Co": {"Vzz_1e21_V_per_m2": -1.53, "asymmetry": 0.0, "Vzz_axis": "along c", "isotope": "59Co", "quadrupole_coupling_size_MHz": 15.5, "highest_NQR_line_MHz": 3.33}, "Ru": {"Vzz_1e21_V_per_m2": 2.15, "asymmetry": 0.0, "isotope": "101Ru", "quadrupole_coupling_size_MHz": 23.9, "highest_NQR_line_MHz": 7.17}, "P": {"Vzz_1e21_V_per_m2": -0.92, "asymmetry": 0.12}}}, "structure": {"cell": {"a": 3.828, "c": 10.902}, "sites": [["Ca", "2a", 0, 0, 0], ["Co", "2c", 0, 0.5, 0.25], ["Ru", "2d", 0, 0.5, 0.75], ["P", "4e", 0, 0, 0.36]], "relaxed_in": "r²SCAN", "starting_structure": "a calculated one from the Open Quantum Materials Database"}, "ground_state": {"method": "r²SCAN", "program": "dft", "energy_above_hull_meV_per_atom": 39, "magnetic_order": "none"}, "notes_on_the_results": {"notes": ["By Löwdin's projections, Co's d orbitals hold 8.02 electrons, and dxy + dx²−y² − (dxz + dyz)/2 − dz² is −0.21, with z along the axis of Vzz. These counts move charge from anions to cations, so they compare only between sites with like neighbours, and to about 0.03 electron. A positive imbalance makes Vzz more positive, but uneven p orbitals, which aren't counted, often outweigh it.", "At Ca, Ru and P, a coarser mesh of k-points may change the gradient by up to a quarter, or by 0.04 × 10²¹ V/m² where it is small."]}, "run_times": {"this_property": ["r²SCAN single point with electric field gradients, 2 runs (5 atoms): 25 s (2,304 k-points) and 47 s (5,400 k-points) on 4 vCPUs (AMD EPYC).", "r²SCAN single point (5 atoms, 1,125 k-points): 13 s on 4 vCPUs (AMD EPYC).", "Together these used 5.7 vCPU-minutes."]}}